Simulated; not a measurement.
{"formula": "Ti5Fe4In", "space_group": "P4/mmm", "property": "plasma frequency and Fermi velocity", "method": {"name": "r²SCAN", "program": "The DFT code and BoltzTraP2 26.3.1", "known_error": "In our tests on 28 metals, its plasma frequencies missed the measured ones by 13% in the median and were mostly too high, most of all in the magnets Fe and FeSn, at 1.7 and 2.6 times the measured."}, "notes": ["BoltzTraP2 interpolated the bands from 344 irreducible k-points. The sums over the Fermi surface are at 300 K, without spin–orbit coupling. The plasma frequency is Drude's, unscreened. All electrons are taken to have one mean free path λ, which isn't calculated. Correlations that make electrons heavier are left out.", "These are the figures of the magnetic order that is given, and can change much with that order.", "The remaining notes are on the crystal's structure and ground state.", "r²SCAN puts the magnetic metals Cr, Fe and Co too low in energy beside many of their compounds, so one that has been made can seem unstable, most of all where that element is among its competing phases.", "r²SCAN can give a metal moments that are too large, or that the real one lacks, and can choose the wrong order."], "caution": "The crystal's structure or ground state is in some doubt; see the notes after the results.", "values": {"plasma_frequency_eV": 3.94, "rms_fermi_velocity_1e5_m_per_s": 3.54, "resistivity_times_mean_free_path_1e-16_ohm_m2": 13.9, "lowest_plasma_frequency_eV": 2.96, "highest_plasma_frequency_eV": 4.34, "resistivity_times_mean_free_path_along_best_axis_1e-16_ohm_m2": 11.5, "resistivity_times_mean_free_path_along_worst_axis_1e-16_ohm_m2": 24.1, "spin_polarisation_of_current_percent": 77}, "structure": {"cell": {"a": 3.024, "c": 16.097}, "sites": [["Ti", "1a", 0, 0, 0], ["Ti", "2g", 0, 0, 0.1852], ["Ti", "2g", 0, 0, 0.3673], ["Fe", "2h", 0.5, 0.5, 0.0929], ["Fe", "2h", 0.5, 0.5, 0.281], ["In", "1d", 0.5, 0.5, 0.5]], "relaxed_in": "r²SCAN", "starting_structure": "a calculated one from the Alexandria database"}, "ground_state": {"method": "r²SCAN", "program": "dft", "energy_above_hull_meV_per_atom": 29, "magnetic_order": "ferrimagnetic", "kind_of_order_is_decided_in_this_method": false}, "notes_on_the_results": {"notes": ["The plasma frequency is 4.34 eV in the ab plane and 2.96 along c, with a root mean square of 3.94.", "The resistivity times λ is 11.5 × 10⁻¹⁶ Ω m² in the ab plane and 24.1 along c, with a harmonic mean of 13.9.", "The mean plasma frequency is 3.70 eV for the majority spin and 1.34 eV for the minority spin, which add in squares. In these sums the two spins have 0.28 and 0.42 states per eV and atom, with root-mean-square velocities of 5.23 and 1.56 × 10⁵ m/s. With one relaxation time, the current's spin polarisation is 77%, in favour of the majority spin.", "The remaining notes are on the crystal's structure and ground state.", "The magnetic order is undecided, since the lowest states are too close to rank with confidence."]}, "run_times": {"this_property": ["r²SCAN single point with band energies, 5 runs (10 atoms, 576 k-points, spin-polarised): from 18 s (bands at 63 k-points) to 25 s (bands at 344 k-points) on 16 vCPUs (AMD EPYC), summing to 1.7 min.", "BoltzTraP2, band interpolation and Boltzmann transport, 3 runs (10 atoms, 23 bands): from 9 s (63 irreducible k-points) to 12 s (344 irreducible k-points) on 4 vCPUs (AMD EPYC), summing to 31 s.", "Together these used 30 vCPU-minutes."]}}